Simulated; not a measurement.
{"formula": "WO3", "space_group": "P2_1/c", "property": "point defect", "of": {"defect": "interstitial Li"}, "method": {"name": "DD-RSH-CAM supercell at one k-point, with the atoms relaxed from where r²SCAN left them after a search in PBEsol, and corrected for its size, with r²SCAN's changes of energy in a larger supercell of 128 atoms", "program": "VASP 6.6.1, with our DFT code for the band gap and the permittivities, and pydefect 0.10.1 for the correction", "known_error": "This sort of defect wasn't checked systematically, but donors' levels deeper than 0.1 eV were 0.4 eV from measured ones on average, and anion vacancies' 0.2 eV; those tests had no larger supercell and no relaxation in the hybrid."}, "notes": ["Charges from +1 to −1 were calculated, in a supercell of 64 atoms whose images lie 10.5 Å apart. There, at one mean-value k-point, away from Γ, VASP relaxed 21 defect structures with PBEsol, and then, with r²SCAN, the best at each charge that the defect held. A relaxation stops, often at its first step in the second functional, once it is predicted to gain under 4 meV more in the first or 8 meV in the second, and that gain is counted. One that runs out of steps may have up to 50 meV left. The size correction (after Kumagai and Oba) uses a static permittivity of 11 to over 200 by axis.", "Only its likeliest places were calculated, so a lower one may have been missed.", "The remaining notes are on the crystal's structure and ground state.", "The gap in r²SCAN is typically 20 to 30% too narrow, by our tests."], "caution": "Some of these results are doubtful; see the notes after them.", "structure": {"cell": {"a": 7.341, "b": 7.554, "c": 10.603, "beta": 133.12}, "sites": [["W", "4e", 0.0331, 0.0301, 0.2807], ["W", "4e", 0.4688, 0.5255, 0.7168], ["O", "4e", 0.0229, 0.2406, 0.7353], ["O", "4e", 0.2134, 0.0106, 0.9951], ["O", "4e", 0.2238, 0.0355, 0.5055], ["O", "4e", 0.2787, 0.5339, 0.2787], ["O", "4e", 0.2801, 0.5336, 0.7807], ["O", "4e", 0.5026, 0.7405, 0.2206]], "relaxed_in": "r²SCAN", "starting_structure": "a measured one from the Crystallography Open Database"}, "values": {"stable_charges": null, "transition_levels": null}, "ground_state": {"method": "r²SCAN", "program": "our DFT code", "energy_above_hull_meV_per_atom": 0, "magnetic_order": "none"}, "notes_on_the_results": {"notes": ["VASP then relaxed the perfect cell and two of the defect's structures in DD-RSH-CAM, on the same lattice. The perfect cell's atoms moved by up to 0.16 Å, which gained 0.79 eV, and the defect's structures were given the same moves beforehand. The valence-band top is the perfect cell's highest level, moved by r²SCAN's step from its k-point to the true top. The gap of 3.74 eV is DD-RSH-CAM's by our DFT code on r²SCAN's structure, less the 0.02 eV by which relaxing narrowed it at the cell's k-point. These values leave out spin–orbit coupling, which narrows the ground state's gap by 0.08 eV. DD-RSH-CAM's share of exact exchange falls from 100% at short range to 19% at long range, which is the inverse of the crystal's electronic permittivity, and is half way between at 0.4 Å. Where a band edge is made of d levels whose shell isn't full, DD-RSH-CAM's gap can be far too wide: by 1 to 3 eV in the monoxides from MnO to NiO (Liu et al., 2020, J. Phys.: Condens. Matter 32, 015502). In our tests it is 0.7 eV too wide in TiO₂, whose shell is empty, and in LiCoO₂, whose cobalt has no moment, it is 6.5 eV where HSE06 gives 4.2.", "With r²SCAN, VASP also relaxed the states that are stable or nearly so in a larger supercell, of 128 atoms whose images lie 13.0 Å apart, and corrected them likewise. That changed their energies by 0.00 eV at +1. DD-RSH-CAM wasn't run in that cell, and its energies at those charges are given the same changes.", "Its levels in DD-RSH-CAM aren't settled, since at a charge of 0 a carrier has a wide orbital, which in so small a cell gains up to 0.4 eV too much by exchange with itself.", "Counting from the valence-band top, the study from r²SCAN's energies, in HSE06's gap of 2.9 eV, has (+1/0) shallow, under 0.01 eV from the conduction-band bottom by a hydrogen-like model.", "These further numbers aren't settled. By DD-RSH-CAM's own states, at +1 and 0, (+1/0) lies 0.49 eV below the conduction-band bottom. The energy of so spread an electron depends on the cell. At its one k-point, the perfect crystal's lowest empty level lies 0.24 eV above the conduction-band bottom, and the electron gains up to 0.36 eV by exchange with itself."]}, "run_times": {"this_property": ["Our DFT code, r²SCAN DFPT permittivity and Born charges with their ground state (32 atoms, 36 k-points, 36-point k-mesh for the density and further k-points of its own for the field's response): 2.5 min on 16 vCPUs (AMD EPYC).", "Our DFT code, RPA@r²SCAN dielectric matrix at one q-point with its ground state (32 atoms, 2 k-points, 1,790 empty bands, 150 eV screening cutoff): 66 s on 16 vCPUs (AMD EPYC).", "Our DFT code, DD-RSH-CAM single point (32 atoms, 3×3×3 k-mesh): 2.5 min on 16 vCPUs (AMD EPYC).", "Our DFT code, DD-RSH-CAM's screened stand-in single point with band energies (32 atoms, 3×3×3 k-mesh, bands at 6 k-points): 5.2 min on 16 vCPUs (AMD EPYC).", "Our DFT code, HSE06 single point with band energies (32 atoms, 3×3×3 k-mesh, bands at 6 k-points): 4.5 min on 16 vCPUs (AMD EPYC).", "Our DFT code, r²SCAN single point with band energies (32 atoms, 54 k-points, bands at 4 k-points): 7 s on 16 vCPUs (AMD EPYC).", "Our DFT code, r²SCAN DFPT Γ-point phonons, permittivity and Born charges with their ground state (32 atoms, 36 k-points, 36-point k-mesh for the density and further k-points of its own for the field's response): 10 s on one H100 GPU.", "Our DFT code, r²SCAN DFPT Γ-point phonons with their ground state (32 atoms, 128 k-points): 2.9 min on 16 vCPUs (AMD EPYC).", "pydefect, finite-size charge corrections, 26 runs: 2 to 3 s each on 4 vCPUs (AMD EPYC), summing to 77 s.", "Its runs, timed or not, include those on the perfect crystal, and the semilocal search for the defect's structures."]}}